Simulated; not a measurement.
{"formula": "YCo2Ga", "space_group": "R-3m", "property": "orbital make-up of the electronic states", "method": {"name": "r²SCAN, with Löwdin's projections of the states", "program": "our DFT code", "known_error": "In our tests on 61 crystals, our DFT code and VASP agreed within 0.05 eV on a centre and 1 point on a share nine times in ten, but another choice of orbitals often changes a share by 10 to 60% of itself, and typically moves a centre by 0.1 eV, or by 0.3 for an early metal's d and 0.7 for a metal's p."}, "notes": ["Our DFT code projects the states on free atoms' orbitals, made orthogonal by Löwdin's method, and our own script averages over energy, so counts and shares are approximate.", "A shell's centre is the mean energy of the middle 80% of its filled states, over all its element's atoms, and its marks are the means around their 10% and 90% points. Its count includes its share of the bonds, so a formally empty shell has one too.", "Energies are from the Fermi level, and states are counted down to −12 eV, or −17 for Y 4d, Ga 4s and Ga 4p. A shell may have gaps between its marks, so its centre is a mean and needn't be a level. Weight in a distant band can pull a mark far out, and the centre too.", "Densities of states are of both spins, and are converged to about 5%, except beside narrow peaks and in dips. Those at the Fermi level are averaged over about 0.1 eV, so beside a steep edge they take in its tail.", "The rest of the states lies in shells that aren't named, such as most elements' outer s, or in no orbital, as between the atoms. Most metals' empty p shells aren't projected on, so their neighbours' counts and shares take in part of that weight.", "The d shell of Y is wide enough to take in part of the neighbours' states, so its weight in the filled states and at the Fermi level can be too high.", "The remaining notes are on the crystal's structure and ground state.", "r²SCAN puts the magnetic metals Cr, Fe and Co too low in energy beside many of their compounds, so one that has been made can seem unstable, most of all where that element is among its competing phases.", "r²SCAN can give a metal moments that are too large, or that the real one lacks, and can choose the wrong order."], "caution": "The crystal's structure or ground state is in some doubt; see the notes after the results.", "structure": {"cell": {"a": 4.138, "c": 14.578}, "sites": [["Y", "3a", 0, 0, 0], ["Co", "6c", 0, 0, 0.1833], ["Ga", "3b", 0, 0, 0.5]], "relaxed_in": "r²SCAN", "starting_structure": "a calculated one from the Alexandria database"}, "values": {"filled_shells": {"Y 4d": {"electrons_per_atom": 1.9, "centre_eV": -2.35, "lower_mark_eV": -5.9, "upper_mark_eV": -0.4}, "Co 3d": {"electrons_per_atom": 7.8, "centre_eV": -2.68, "lower_mark_eV": -4.3, "upper_mark_eV": -1.2}, "Ga 4s": {"electrons_per_atom": 1.2, "centre_eV": -7.44, "lower_mark_eV": -8.9, "upper_mark_eV": -3.7}, "Ga 4p": {"electrons_per_atom": 2.8, "centre_eV": -3.06, "lower_mark_eV": -5.3, "upper_mark_eV": -0.7}}, "states_at_the_fermi_level_per_eV_per_atom": 0.5, "mean_states_per_eV_per_atom_in_ranges_from_the_fermi_level": {"−1.5 to 0 eV": 0.67, "−0.3 to 0 eV": 0.5, "0 to 0.3 eV": 0.77, "0 to 1.5 eV": 0.96}, "shares_at_the_fermi_level_percent": {"Co 3d": 52, "Y 4d": 26, "Ga 4p": 14, "Ga 4s": 1, "the rest": 7}, "states_at_the_fermi_level_per_eV_per_atom_of_its_element": {"Y 4d": 0.52, "Co 3d": 0.52, "Ga 4s": 0.015, "Ga 4p": 0.28}}, "ground_state": {"method": "r²SCAN", "program": "our DFT code", "energy_above_hull_meV_per_atom": 147, "magnetic_order": "ferromagnetic", "kind_of_order_is_decided_in_this_method": false}, "notes_on_the_results": {"notes": ["Within 1.5 eV of the Fermi level the density of states, per eV and atom and averaged over about 0.1 eV, is highest (1.64) at +0.45 eV. It stays above half of that from +0.18 to +0.93 eV. Within 1.5 eV of the Fermi level it is lowest (0.46) at −0.85 eV.", "The remaining notes are on the crystal's structure and ground state.", "Another structure of this formula, one built by analogy in space group Pmma, lies 109 meV per atom below the crystal.", "The magnetic order is undecided, since the lowest states are too close to rank with confidence."]}, "run_times": {"this_property": ["Our DFT code, r²SCAN single point with density of states (4 atoms, 10×10×10 k-mesh, 19×19×19 k-mesh for the density of states, spin-polarised): 13 s on 16 vCPUs (AMD EPYC)."]}}